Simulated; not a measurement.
{"formula": "Ba3LuPd2O9", "space_group": "P6_3/mmc", "property": "relaxed structure and formation energy", "method": {"name": "r²SCAN", "program": "dft", "known_error": "On oxides and halides in our tests, it missed measured formation enthalpies by 0.07 eV per atom and volumes by 1% on average. Its competing phases and elements may have used any of our builds. Put on one zero, their energies agreed within 0.13 meV per atom in nine of ten, but about one magnetic run in fifty ended in another state."}, "notes": ["A learned potential took the relaxation's first steps, and DFT finished it. No distortion of lower symmetry was looked for, except any that an order of spins or orbitals brings, so the crystal may be unstable against one.", "The hull is built from a list of measured and predicted phases of these elements, in the same method. Most of those were relaxed by a learned potential and then loosely by DFT, which in a few left the potential's cell as it was.", "In our tests the cohesive energies of 22 transition metals missed by 0.4 eV per atom on average, and a compound carries its elements' errors in proportion.", "The states at the Fermi level are averaged over about 0.1 eV.", "A label such as Ba1 counts that element's sites, in the structure's order.", "Our list of phases has no other structure of this formula, so none was compared.", "Without a U, r²SCAN can turn an insulating oxide or halide with moments into a metal.", "r²SCAN can give a metal moments that are too large, or that the real one lacks, and can choose the wrong order."], "caution": "Some of these results are doubtful; see the notes after them.", "structure": {"cell": {"a": 5.846, "c": 14.622}, "sites": [["Ba", "2b", 0, 0, 0.25], ["Ba", "4f", "1/3", "2/3", 0.0899], ["Lu", "2a", 0, 0, 0], ["Pd", "4f", "1/3", "2/3", 0.6589], ["O", "6h", 0.5164, 0.0328, 0.25], ["O", "12k", 0.1729, 0.3458, 0.5843]], "relaxed_in": "r²SCAN", "before_relaxation": {"source": "a guess, made by putting other elements into another crystal's structure, and relaxing or resizing it with learned potentials", "space_group": "P6_3/mmc", "cell": {"a": 5.847, "c": 14.563}, "sites": [["Ba", "2b", 0, 0, 0.25], ["Ba", "4f", "1/3", "2/3", 0.0869], ["Lu", "2a", 0, 0, 0], ["Pd", "4f", "1/3", "2/3", 0.6591], ["O", "6h", 0.5154, 0.0308, 0.25], ["O", "12k", 0.1726, 0.3452, 0.5843]]}}, "values": {"formation_energy_eV_per_atom": -2.165, "energy_above_hull_meV_per_atom": 0, "cohesive_energy_eV_per_atom": 5.11, "band_gap_eV": 0.0, "states_at_fermi_level_per_eV_per_atom": 0.51, "unenhanced_sommerfeld_coefficient_mJ_per_K2_per_mol_of_atoms": 1.2, "density_g_per_cm3": 7.24, "volume_Å3_per_atom": 14.42, "magnetic_order": "ferromagnetic", "kind_of_order_is_decided_in_this_method": false, "net_moment_μB_per_formula_unit": 1.0, "dimensions_of_bonding": 3, "is_polar": false, "nearest_neighbours_Å": {"Pd–O": 1.96, "Lu–O": 2.14, "Ba–O": 2.92}, "neighbours": {"Ba1": "12 O (6 at 2.93 and 6 at 2.99 Å) [BaO₁₂ anticuboctahedron]", "Ba2": "12 O (6 at 2.92, 3 at 2.99 and 3 at 3.02 Å) [BaO₁₂ cuboctahedron]", "Lu": "6 O at 2.14 Å [LuO₆ octahedron]", "Pd": "6 O (3 at 1.96 and 3 at 2.02 Å) [PdO₆ octahedron, angles 81 to 93°]", "O1": "2 Pd at 2.02 Å (82° apart) and 4 Ba (2 at 2.93 and 2 at 2.99 Å)", "O2": "1 Pd at 1.96 Å, 1 Lu at 2.14 Å and 4 Ba (2 at 2.92, 1 at 2.99 and 1 at 3.02 Å)"}, "shortest_distances_of_other_pairs_Å": {"Pd–Pd": 2.66, "Ba–Pd": 3.52, "Ba–Lu": 3.62}, "lowest_mixture_of_other_formulas": [{"formula": "Ba4LuPd3O12", "space_group": "R-3m", "share_of_atoms": 0.833, "formation_energy_eV_per_atom": -2.035, "structure_is_by_analogy": true}, {"formula": "Ba5Pd2O9", "space_group": "P321", "share_of_atoms": 0.067, "formation_energy_eV_per_atom": -2.133, "structure_is_by_analogy": true}, {"formula": "Lu2O3", "space_group": "Ia-3", "share_of_atoms": 0.062, "formation_energy_eV_per_atom": -3.86, "structure_is_from": "the Materials Project"}, {"formula": "BaO2", "space_group": "I4/mmm", "share_of_atoms": 0.037, "formation_energy_eV_per_atom": -2.087, "structure_is_from": "the Materials Project"}], "energy_above_that_mixture_meV_per_atom": -7}, "notes_on_the_results": {"notes": ["Through its 12 O, Ba1 shares faces with 6 Ba, 2 Lu and 6 Pd, and corners with 12 Ba. Through its 12 O, Ba2 shares faces with 7 Ba, 3 Lu and 4 Pd, and corners with 9 Ba and 3 Pd. Through its 6 O, Lu shares faces with 8 Ba, and corners with 6 Pd. Through its 6 O, Pd shares faces with 7 Ba and 1 Pd, and corners with 3 Ba and 3 Lu.", "The formation energy is relative to bcc Ba, hcp Lu (ferromagnetic in r²SCAN, unlike the real metal; the moments lower that metal by about 25 meV per Lu atom), fcc Pd (ferromagnetic in r²SCAN, unlike the real metal; the moments lower that metal by about 10 meV per Pd atom) and O₂ molecules.", "The relaxed crystal is itself among the listed phases, one built by analogy with a form of Ba₃LuIr₂O₉.", "The magnetic order is undecided, since a rougher run with opposed spins, which are slight within the atomic spheres, ended near or below parallel spins and wasn't followed up.", "The Pd ions lie on a symmetry axis and, by a rough count from the net moment, may have their d level partly filled. Uniform strains that split it led to no clearly lower state, but no run started from a Jahn–Teller distortion that alternates from ion to ion. So r²SCAN could have missed a gap that needs such a distortion, or an order of the orbitals or charges.", "Its Fermi level lies about 0.2 eV below a gap of about 1.9 eV, with 2 holes between them for every 30 atoms."]}, "run_times": {"relaxation_and_ground_state": ["The learned potential PET-MAD, first guess at the structure, which DFT may not use (30 atoms): 17 s on 4 vCPUs (AMD EPYC).", "r²SCAN single point, 3 runs (30 atoms): from 30 s (108 k-points, light settings) to 54 s (32 k-points, spin-polarised) on 4 vCPUs (Intel Xeon), summing to 2.1 min.", "r²SCAN single point, 16 runs: from 15 s to 61 s (both of those: 30 atoms, 50 k-points, spin-polarised, light settings) on 16 vCPUs (Intel Xeon), summing to 9.7 min.", "r²SCAN relaxation (30 atoms, 147 k-points, spin-polarised, 6 steps): 31 s on 16 vCPUs (AMD EPYC).", "r²SCAN single point with band energies, 2 runs (30 atoms, 324 k-points, spin-polarised): 57 s (bands at 26 k-points) and 3.4 min (bands at 72 k-points) on 16 vCPUs (Intel Xeon).", "Together these used 4.0 vCPU-hours."]}}